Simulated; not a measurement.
{"formula": "Pd3CuAl4", "space_group": "R3", "property": "optical response and colour of a metal", "method": {"name": "r²SCAN", "program": "dft", "known_error": "In our tests on 21 metals, its reflectance near 633 nm missed the measured one by 4 percentage points in the median, but by 19 to 28 in copper, TiN and AuAl₂, and in an earlier test by 38 in VN."}, "notes": ["The spectrum is that of independent particles, without local fields or spin–orbit coupling. The free electrons' damping isn't calculated, but taken as 0.1 eV. The transitions between bands are smeared by 0.1 eV, and their lifetimes, which would smooth peaks and dips, are left out.", "A reflectance is a flat surface's at normal incidence, and the colour is that of its mirror reflection in daylight. They and ε are means over polarisations. The film is free-standing and has that mean ε, and the sunlight is AM1.5G. The sphere is far smaller than the wavelength, and a value for a range is a mean over photon energy. The dip is the lowest clear local minimum from 390 to 750 nm, and its place is only rough.", "The lowest plasmon is taken as the first energy at which ε₁ rises through zero with an ε₂ under 2, or under 5 if that zero is sharp. The strongest peak of energy loss can lie far higher. Over 8 eV ε₁ often grazes zero, so the plasmon can be many eV wide, and another zero could have counted. Its energy hasn't been tested against measurement."], "caution": "The crystal's structure or ground state is in some doubt; see the notes after the results.", "structure": {"cell": {"a": 6.843, "c": 8.37}, "sites": [["Pd", "9b", 0.0304, 0.7607, 0], ["Cu", "3a", 0, 0, 0.5312], ["Al", "3a", 0, 0, 0.2285], ["Al", "9b", 0.1024, 0.3969, 0.4348]], "relaxed_in": "r²SCAN", "starting_structure": "a guess, made by putting other elements into another crystal's structure, and relaxing or resizing it with learned potentials"}, "values": {"unscreened_plasma_energy_of_free_electrons_eV": 4.83, "least_unscreened_plasma_energy_over_polarisations_eV": 4.41, "polarisation_of_plasmon_and_onset": "across c", "lowest_plasmon_eV": 17.98, "interband_onset_eV": null, "reflectance_percent": {"450 nm": 55, "550 nm": 46, "633 nm": 51, "650 nm": 52}, "permittivity_at_633_nm": {"ε1": 0.62, "ε2": 17}, "dip_in_reflectance": {"wavelength_nm": 570, "reflectance_percent": 44}, "interband_ε2": {"0.5 eV": 10, "0.75 eV": 22, "1 eV": 32, "1.25 eV": 29, "1.5 eV": 25, "2 eV": 16, "3 eV": 17, "5 eV": 6.4}, "colour_CIELAB": {"L*": 74, "a*": 3, "b*": -7, "C*": 8}, "sunlight_absorbed_by_an_opaque_piece_percent": 44, "daylight_through_a_10_nm_film_percent": 26, "width_of_hyperbolic_range_eV": 0.0, "absorption_of_a_small_sphere_in_water_um2_per_um3": {"400 to 700 nm": 13, "700 to 1350 nm": 5.4}, "mean_interband_ε2_from_800_to_2500_nm": 25}, "ground_state": {"method": "r²SCAN", "program": "dft", "energy_above_hull_meV_per_atom": 0, "magnetic_order": "none"}, "notes_on_the_results": {"notes": ["The free electrons' plasma energy is 4.83 eV (5.0 across c and 4.4 along c). The plasmon is given for light polarised across c, where the crystal conducts best. That polarisation's ε₁ first rises through zero at 0.79 eV, but with an ε₂ of 32 that is too damped to count as a plasmon. The lowest zero that is sharp, or has little loss, is the plasmon at 17.98 eV.", "Up to 8 eV, the mean ε₂ of the transitions between bands has local peaks of 32 at 1.0 eV and 22 at 2.6 eV. For light polarised across c, the ε₂ of the transitions between bands is already over 1 at 0.3 eV, the lowest energy that is looked at, so no onset is given. A clear window, in which it stays under 1 just above the plasmon, is looked for only where the plasmon lies under 5 eV.", "At 633 nm, by axis, ε is −0.25 + 15i across c and 2.4 + 21i along c. Depending on the polarisation, it reflects 50% across c and 52% along c, a contrast of 3 points by the unrounded values.", "Between 0.5 and 5 eV, a small sphere of it in water absorbs with its most prominent peak at 2.08 eV, where its cross-section for each volume is 13 μm² per μm³ and ε is 2.3 + 14i for the polarisation that absorbs most. By 5 eV that cross-section has risen further, to 79. The sphere's plasmon needs ε₁ near −3.5 and a small ε₂.", "From 1.03 eV to 1.97 eV, ε₁ is negative for one polarisation and positive for another, and that is the widest of several such stretches. But to count as hyperbolic it has to be larger in size than ε₂ in both, and no such range is 0.05 eV wide. Within that stretch it comes nearest at 1.68 eV, where ε is −4.3 + 19i across c and 4.9 + 22i along c.", "The remaining notes are on the crystal's structure and ground state.", "Learned potentials relaxed some other structures of this formula and put them higher, and DFT didn't calculate them, so one may still be lower."]}, "run_times": {"this_property": ["r²SCAN single point with independent-particle optics (8 atoms, 648 k-points, 95 bands, k·p interpolation between the k-points): 1.7 min on 4 vCPUs (AMD EPYC)."]}}